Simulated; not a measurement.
{"formula": "BaMg2BiSb", "space_group": "P3m1", "property": "refractive index and optical absorption", "method": {"name": "r²SCAN with spin–orbit coupling, by independent particles, with the shift that would give HSE06's gap without the coupling, and without excitons, local fields or phonons", "program": "dft", "known_error": "In our tests it missed 15 measured gaps of compounds of Tl, Pb or Bi by 0.4 eV on average, mostly too low, and eight refractive indices were 4% too high."}, "notes": ["Each transition is smeared by 0.1 eV, which limits how well an onset is placed.", "The remaining notes are on the crystal's structure and ground state.", "Without spin–orbit coupling, the gap in r²SCAN+rVV10 of a compound of Pb, Bi or Po can be far wider than the real one, as it is in PbTe and Bi₂Te₃.", "With spin–orbit coupling a gap in r²SCAN+rVV10 is usually too narrow, so it needn't be nearer the real one than the gap without."], "caution": "Some of these results are doubtful; see the notes after them.", "structure": {"cell": {"a": 4.817, "c": 8.196}, "sites": [["Ba", "1a", 0, 0, 0], ["Mg", "1b", "1/3", "2/3", 0.3712], ["Mg", "1c", "2/3", "1/3", 0.6168], ["Bi", "1b", "1/3", "2/3", 0.7319], ["Sb", "1c", "2/3", "1/3", 0.2647]], "relaxed_in": "r²SCAN+rVV10", "starting_structure": "a calculated one from the Open Quantum Materials Database"}, "values": {"refractive_index_at_long_wavelengths": 3.19, "electronic_permittivity": 10.2, "refractive_index_at_589_nm": 3.75, "refractive_index_at_589_nm_by_polarisation": {"across c": 3.79, "along c": 3.67}, "birefringence_at_long_wavelengths": 0.047, "birefringence_at_589_nm": 0.122, "abbe_number": null, "onset_of_direct_absorption_at_1_per_μm_eV": 1.31, "onset_above_band_gap_eV": 0.52, "onset_of_direct_absorption_at_10_per_μm_eV": 1.77, "direct_absorption_at_589_nm_per_μm": 18, "efficiency_of_an_ideal_solar_cell_0.5_μm_thick_by_direct_absorption_percent": 17.0}, "ground_state": {"method": "r²SCAN+rVV10", "program": "dft", "energy_above_hull_meV_per_atom": 2, "magnetic_order": "none"}, "notes_on_the_results": {"notes": ["Every transition is moved up by 0.03 eV, which without the coupling would make the least direct gap 1.55 eV, as in HSE06. The coupling narrows r²SCAN's least direct gap by 0.45 eV, to 1.07 eV, which the shift makes 1.10 eV. It narrows r²SCAN's band gap by 0.47 eV, and the same change turns the 1.26 eV in HSE06 into 0.79 eV.", "The polarisations' onsets lie close together: their spread, from where one reaches 1 per μm to where all do, is 0.04 eV.", "Up to 8 eV, the mean ε₂, smoothed, has peaks of 14 at 3.1 eV and 14 at 4.3 eV.", "Light of 589 nm lies above the direct gap, so the index there is the real part of a complex one, which we haven't tested and which can change fast with the wavelength. The mean index rises by 0.0971 from 656 to 486 nm, for an Abbe number of 28.3, which doesn't count, since the crystal absorbs at or near those wavelengths.", "Sunlight (AM1.5G) offers 55.2 mA/cm² above the band gap of 0.79 eV, of which a film 500 nm thick on a mirror, with no reflection at its front, absorbs 37.2 by direct transitions. With only the radiative loss of a perfect absorber with that gap, a film's efficiency would be 17.0%. With so indirect a gap a real film also absorbs with a phonon's help, as silicon does, and could be far more efficient.", "Without the coupling, by the same functional and shift, absorption would reach 1 per μm at 1.69 eV, which is 0.43 eV above its band gap of 1.26 eV; at 589 nm the absorption would be 17 per μm and the index 4.24; a film's efficiency would be 20.5%."]}, "run_times": {"this_property": ["r²SCAN single point, 2 runs (5 atoms): 6 s (75 k-points) and 11 s (288 k-points) on 4 vCPUs (AMD EPYC).", "r²SCAN single point with band energies, 3 runs (5 atoms, 75 k-points): from 7 s (bands at 12 k-points) to 14 s (bands at 68 k-points) on 4 vCPUs (AMD EPYC), summing to 30 s.", "HSE06 single point with band energies (5 atoms, 144 k-points, bands at 2 k-points): 24 s on 16 vCPUs (AMD EPYC).", "r²SCAN+SOC single point with band energies (5 atoms, 75 k-points, with a search for the band edges over many further k-points): 10 s on 16 vCPUs (AMD EPYC).", "r²SCAN+SOC single point with independent-particle optics (5 atoms, 196 k-points, 12,544-point k-mesh for the optics, 70 empty bands): 13 min on 32 vCPUs (AMD EPYC).", "r²SCAN single point with independent-particle optics (5 atoms, 196 k-points, 12,544-point k-mesh for the optics, 35 empty bands): 3.0 min on 16 vCPUs (AMD EPYC).", "r²SCAN single point with independent-particle optics (5 atoms, 144 k-points, 35 empty bands): 2.6 min on 4 vCPUs (AMD EPYC).", "Together these used 8.1 vCPU-hours."]}}